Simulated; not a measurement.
{"formula": "HfSe2", "space_group": "P-3m1", "property": "point defect", "of": {"defect": "interstitial Se"}, "method": {"name": "DD-RSH-CAM supercell at one k-point, with the atoms relaxed from where r²SCAN+rVV10 left them after a search in PBEsol, and corrected for its size, with r²SCAN+rVV10's changes of energy in a larger supercell of 108 atoms", "program": "VASP 6.6.1, with our DFT code for the band gap and the permittivities, and pydefect 0.10.1 for the correction", "known_error": "This sort of defect wasn't checked systematically, but donors' levels deeper than 0.1 eV were 0.4 eV from measured ones on average, and anion vacancies' 0.2 eV; those tests had no larger supercell and no relaxation in the hybrid."}, "notes": ["Charges from +2 to −2 were calculated, in a supercell of 54 atoms whose images lie 11.3 Å apart. There, at one mean-value k-point, away from Γ, VASP relaxed 19 defect structures with PBEsol, and then, with r²SCAN+rVV10, the best at each charge that the defect held. A relaxation stops, often at its first step in the second functional, once it is predicted to gain under 4 meV more in the first or 8 meV in the second, and that gain is counted. One that runs out of steps may have up to 50 meV left. The size correction (after Kumagai and Oba) uses a static permittivity of 6 to 44 by axis.", "Each charge's spin was chosen in PBEsol, at a k-point that splits degenerate levels, so a higher one may be the true one. Only the nearest neighbours are listed, so longer bonds may be left out.", "The remaining notes are on the crystal's structure and ground state.", "With spin–orbit coupling a gap in r²SCAN+rVV10 is usually too narrow, so it needn't be nearer the real one than the gap without."], "caution": "Some of these results are doubtful; see the notes after them.", "values": {"host_band_gap_eV": 1.25}, "structure": {"cell": {"a": 3.752, "c": 6.207}, "sites": [["Hf", "1a", 0, 0, 0], ["Se", "2d", "1/3", "2/3", 0.2511]], "relaxed_in": "r²SCAN+rVV10", "starting_structure": "a calculated one from the Materials Project"}, "ground_state": {"method": "r²SCAN+rVV10", "program": "our DFT code", "energy_above_hull_meV_per_atom": 0, "magnetic_order": "none"}, "notes_on_the_results": {"notes": ["VASP then relaxed the perfect cell and four of the defect's structures in DD-RSH-CAM, on the same lattice but without dispersion forces. The perfect cell's atoms moved by up to 0.02 Å, which gained 0.07 eV, and the defect's structures were given the same moves beforehand. The valence-band top is the perfect cell's highest level, moved by r²SCAN's step from its k-point to the true top. The gap of 1.25 eV is DD-RSH-CAM's by our DFT code on r²SCAN's structure, plus the 0.02 eV by which relaxing widened it at the cell's k-point. These values leave out spin–orbit coupling, which narrows the ground state's gap by 0.18 eV. DD-RSH-CAM's share of exact exchange falls from 100% at short range to 10% at long range, which is the inverse of the crystal's electronic permittivity, and is half way between at 0.4 Å. Where a band edge is made of d levels whose shell isn't full, DD-RSH-CAM's gap can be far too wide: by 1 to 3 eV in the monoxides from MnO to NiO (Liu et al., 2020, J. Phys.: Condens. Matter 32, 015502). In our tests it is 0.7 eV too wide in TiO₂, whose shell is empty, and in LiCoO₂, whose cobalt has no moment, it is 6.5 eV where HSE06 gives 4.2.", "With r²SCAN+rVV10, VASP also relaxed the states that are stable or nearly so in a larger supercell, of 108 atoms whose images lie 14.4 Å apart, and corrected them likewise. That changed their energies by +0.29 eV at +2, +0.12 eV at +1 and +0.23 eV at 0. DD-RSH-CAM wasn't run in that cell, and its energies at those charges are given the same changes.", "As the Fermi level rises through the gap, the defect's charge goes from +2 to 0. (+2/0) lies 0.05 eV above the valence-band top and 1.20 eV below the conduction-band bottom. It takes more than one electron at once (negative U), and there the charge +1 lies 0.15 eV higher. No negative state was found to be stable in the gap (though the crossing (0/−2) lies only 0.24 eV inside the conduction band).", "Counting from the valence-band top, the study from r²SCAN+rVV10's energies, in HSE06's gap of 1.2 eV, has no level in the gap.", "At a charge of 0, it has 2 Se at 2.36 to 2.81 Å and 2 Hf at 2.58 to 2.70 Å, and one Se atom has moved 1.2 Å away from it. At a charge of +2, it has 2 Se at 2.37 to 2.46 Å and 1 Hf at 2.64 Å.", "At a charge of −2 it can rearrange, but the best such structure that was found misses being stable by 0.49 eV where it comes nearest: it has 3 Hf at 2.62 Å and 4 Se at 2.72 to 2.96 Å.", "The defect's own relaxation in DD-RSH-CAM gained 0.07 eV at +2, 0.03 eV at +1, 0.02 eV at 0 and 0.02 eV at −2.", "The following capture's numbers are only for information, and aren't settled, since one of its two states isn't counted as stable. At a charge of +2 the defect can capture an electron from the conduction-band bottom, which frees 1.05 eV. The atoms then move, by 6.8 amu^½ Å in mass-weighted distance, and give 0.54 eV to phonons, so the emission peaks at 0.51 eV. Of that relaxation, 0.07 eV is the correction for the cell's size, mostly for the ions' polarisation beyond it. The motion and its forces are only those within the cell. By the forces that set off that motion, the phonons' mean energy is 16 meV, and so the Huang–Rhys factor is 35. That makes the band 0.21 eV wide at half its height in the cold, and 0.40 eV at 300 K. The two states' parabolas cross 0.12 eV up, which is the classical barrier to capture without light. Any error in DD-RSH-CAM's gap passes into these energies. This capture is at the level (+2/+1), 0.20 eV above the valence-band top and 1.05 eV below the conduction-band bottom. That isn't among the levels above, since the state at a charge of +1 misses being stable by 0.15 eV where it comes nearest. In that state, with one unpaired electron and 43% of the atoms' spin on one Se, it has 2 Se at 2.33 to 2.67 Å and 1 Hf at 2.54 Å.", "That near the valence-band top, and at so high a charge, (+2/0) may not lie in the gap at all, given the error of the correction for the cell's size.", "The remaining notes are on the crystal's structure and ground state.", "At its size, the gap in r²SCAN+rVV10 is typically 20 to 40% too narrow, by our tests, and can be under half the real one."]}, "run_times": {"this_property": ["Our DFT code, r²SCAN DFPT permittivity and Born charges with their ground state (3 atoms, 243 k-points, 1,125-point k-mesh for the density and further k-points of its own for the field's response): 68 s on 4 vCPUs (Intel Xeon 6975P-C).", "Our DFT code, RPA@r²SCAN dielectric matrix at one q-point with its ground state (3 atoms, 9 k-points, 679 empty bands, 150 eV screening cutoff): 8 s on 4 vCPUs (AMD EPYC).", "Our DFT code, DD-RSH-CAM single point (3 atoms, 243 k-points): 19 s on 16 vCPUs (AMD EPYC).", "Our DFT code, DD-RSH-CAM's screened stand-in single point with band energies (3 atoms, 243 k-points, bands at 4 k-points): 39 s on 16 vCPUs (AMD EPYC).", "Our DFT code, r²SCAN single point, 2 runs (3 atoms): 5 s (144 k-points) and 8 s (600 k-points) on 4 vCPUs (AMD EPYC).", "Our DFT code, r²SCAN single point with band energies, 4 runs (3 atoms): from 5 s (320 k-points, bands at 15 k-points) to 7 s (320 k-points, bands at 207 k-points) on 4 vCPUs (AMD EPYC), summing to 23 s.", "Our DFT code, HSE06 single point with band energies (3 atoms, 243 k-points, bands at 4 k-points): 40 s on 16 vCPUs (AMD EPYC).", "Our DFT code, r²SCAN DFPT Γ-point phonons, permittivity and Born charges with their ground state (3 atoms, 243 k-points, 1,125-point k-mesh for the density and further k-points of its own for the field's response): 58 s on 4 vCPUs (AMD EPYC).", "pydefect, finite-size charge corrections, 23 runs: 2 to 4 s each on 4 vCPUs, summing to 53 s.", "Its runs, timed or not, include those on the perfect crystal, and the semilocal search for the defect's structures."]}}